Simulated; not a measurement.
{"formula": "C28H40N2", "space_group": "P-1", "property": "spin–orbit splittings at the band edges", "method": {"name": "r²SCAN with spin–orbit coupling", "program": "dft", "known_error": "In our tests on 11 semiconductors with no atom heavier than tellurium, r²SCAN's split-off energies were typically 5% under the measured ones (in Carrier and Wei, arXiv:cond-mat/0403409), while its gaps are usually too narrow, and its spin splittings have had only one test against measurement (Sakano et al., arXiv:1205.3005)."}, "notes": ["The bands, and so the gap, were made self-consistent with spin–orbit coupling, with no atom moved.", "The crystal has an inversion, which with time reversal keeps every level twofold, so no band's spins are split.", "The remaining notes are on the crystal's structure and ground state.", "In a crystal of molecules, the gap in r²SCAN+rVV10 was typically 35 to 45% narrower than by G₀W₀ in our tests."], "values": {"r²SCAN_gap_without_the_coupling_eV": 2.53, "r²SCAN_gap_with_the_coupling_eV": 2.53, "valence_top_at": "Γ", "conduction_bottom_at": "Γ", "valence_spin_splitting_meV": 0, "valence_spin_splitting_coefficient_α_eV_Å": 0, "conduction_spin_splitting_meV": 0, "conduction_spin_splitting_coefficient_α_eV_Å": 0}, "structure": {"cell": {"a": 5.645, "b": 10.273, "c": 11.191, "alpha": 108.27, "beta": 98.99, "gamma": 100.95}, "sites": [["C", "2i", 0.0178, 0.4338, 0.4545], ["C", "2i", 0.0322, 0.2221, 0.8753], ["C", "2i", 0.0425, 0.08, 0.7812], ["C", "2i", 0.0501, 0.8007, 0.0067], ["C", "2i", 0.0576, 0.8131, 0.6145], ["C", "2i", 0.12, 0.1203, 0.4227], ["C", "2i", 0.1236, 0.9881, 0.3385], ["C", "2i", 0.1573, 0.4472, 0.3538], ["C", "2i", 0.1522, 0.7138, 0.1874], ["C", "2i", 0.2194, 0.0112, 0.8146], ["C", "2i", 0.2317, 0.8799, 0.7339], ["C", "2i", 0.2873, 0.3287, 0.9219], ["C", "2i", 0.3109, 0.1893, 0.5481], ["C", "2i", 0.425, 0.8097, 0.7728], ["H", "2i", 0.0619, 0.7002, 0.9388], ["H", "2i", 0.0791, 0.1571, 0.0445], ["H", "2i", 0.0668, 0.4977, 0.294], ["H", "2i", 0.1092, 0.7025, 0.2761], ["H", "2i", 0.1459, 0.609, 0.1203], ["H", "2i", 0.1695, 0.3439, 0.2932], ["H", "2i", 0.2324, 0.8754, 0.0359], ["H", "2i", 0.2539, 0.272, 0.6169], ["H", "2i", 0.263, 0.939, 0.3702], ["H", "2i", 0.2764, 0.4281, 0.9916], ["H", "2i", 0.3501, 0.3518, 0.8416], ["H", "2i", 0.3432, 0.517, 0.3995], ["H", "2i", 0.3419, 0.7788, 0.2115], ["H", "2i", 0.3526, 0.0604, 0.9072], ["H", "2i", 0.3407, 0.1107, 0.5918], ["H", "2i", 0.3439, 0.7122, 0.788], ["H", "2i", 0.4288, 0.2906, 0.9696], ["H", "2i", 0.4898, 0.2373, 0.5334], ["H", "2i", 0.4436, 0.1193, 0.1378], ["H", "2i", 0.4706, 0.2189, 0.3017], ["N", "2i", 0.0733, 0.6821, 0.5301]], "relaxed_in": "r²SCAN+rVV10", "starting_structure": "a measured one from the Crystallography Open Database"}, "ground_state": {"method": "r²SCAN+rVV10", "program": "dft", "energy_above_hull_meV_per_atom": 99, "magnetic_order": "none"}, "notes_on_the_results": {"notes": ["Without the coupling, neither edge is a threefold level that lies clear of the other bands, so no split-off energy is given.", "The remaining notes are on the crystal's structure and ground state.", "Its volume ends 8% smaller than in the measured structure from which it began. The calculation leaves out thermal and zero-point expansion."]}, "run_times": {"this_property": ["r²SCAN single point, 2 runs (70 atoms): 6 s (16 k-points) and 37 s (72 k-points) on 16 vCPUs.", "r²SCAN single point with band energies, 2 runs (70 atoms, 16 k-points): 10 s (bands at 15 k-points) and 23 s (bands at 80 k-points) on 16 vCPUs (Intel Xeon).", "r²SCAN+SOC single point with band energies (70 atoms, 16 k-points, with a search for the band edges over many further k-points): 23 s on 16 vCPUs (AMD EPYC).", "Together these used 26 vCPU-minutes."]}}